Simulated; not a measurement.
{"defect": "interstitial Zn", "place": "5.8 Å into the amorphous InGa₃Zn₂O₈ from interface 1, amorphous InGa₃Zn₂O₈ under amorphous Al₂O₃", "stack": "amorphous Al₂O₃ on amorphous InGa₃Zn₂O₈", "series": ["interstitial Zn in a stack of amorphous Al₂O₃ on amorphous InGa₃Zn₂O₈, by its depth at interface 2, amorphous InGa₃Zn₂O₈ over amorphous Al₂O₃"], "model": "The clean cell has 270 atoms and is 11.0 × 11.0 Å in the plane. It repeats 14 Å of amorphous InGa₃Zn₂O₈ and 11 Å of amorphous Al₂O₃, with no vacuum. The periodic stack has 14 Å of amorphous InGa₃Zn₂O₈ and 11 Å of amorphous Al₂O₃, with two abrupt interfaces and no hydrogen. Both glasses were melted and quenched together, with walls to keep their cations from mixing, on the learned potential NEP89, and then annealed on the learned potential PET-MAD, while a restraint kept the layers from polarising along the normal. This one was chosen from 8 that r²SCAN relaxed, by their energies, gaps, built-in fields and odd coordinations. It was quenched as InGaZnO₄, and Ga then replaced half of the In, evenly in depth and on the sites with fewer neighbours. r²SCAN aged it by keeping whichever of 1022 local disturbances lowered it, and relaxed its atoms and its period at a fixed area. The glass rearranged on that replacement, with atoms moving by up to 2.2 Å, so a site may have other neighbours than in the InGaZnO₄ stack. It is one model of many possible local structures.", "method": "Plane-wave PAW DFT in our DFT code, with waves that fade out about a cutoff of 510 eV and end at 561, the one k-point (¼, ¼, ¼) and 0.01 eV of Gaussian smearing. The meta-GGA r²SCAN and the screened hybrid HSE06 each relaxed all the atoms, at a fixed lattice. The learned potential PET-MAD, which knows no charge, relaxed 80 starts near this site and proposed 24 forms. Rough neutral single points, and then the relaxed states' orbitals, suggested which charges could be stable with the Fermi level between about 0.0 and 3.1 eV on HSE06's scale below. No charge past ±4 was tried, nor past ±2 in a cell that differs from the clean one only by an O atom or an added H. r²SCAN relaxed the likeliest forms, and some that were built by rule, with the charge +2 or 0. In each charge that it held, it also relaxed any new form among the lowest two that another learned potential found from those forms and 32 or more distortions. That search had two rounds, whose starts and forms are counted together, repeats included. The second had more and other distortions, and handed up to twice as many forms to r²SCAN. HSE06 relaxed the lowest of them and further starts, with the charge +2. Each charge's lowest state was then solved again, in every functional, with a free spin and a search for lower electronic states. A charge counts only if it stays at the defect. Its periodic images are removed by this study's own solution of Komsa and Pasquarello's model, with a Gaussian charge and a fitted dipole between layers of calculated permittivity, lined up at the far atoms. As a check, HSE06 relaxed each state again in a cell of twice the area, without that search. A layer's band edges are calculated apart, in the same functional on a k-mesh, and lined up by the potential at its inner atoms. They are the bulk material's, and lack a thin layer's confinement, though a monolayer's are those of the lone sheet. A crystal's have r²SCAN's shift from spin–orbit coupling, which nothing else has, and a glass's lie in the tails of its bands. No energy has vibrations or temperature.", "known_errors": "Against 10 measured levels of dangling bonds at Si and SiC under SiO₂, HSE06 was 0.58 eV off on average (28% of the gap). That failed our check, as it did no better between like cases than predicting no change. On Si its +1/0 levels were on average 0.31 eV too low (28%), and its 0/−1 levels 0.13 eV too high (12%). On SiC those of a C adatom over a second-layer C, which may not be the measured centre, were 2.01 eV too high (62%). Against 46 measured levels of main-group defects in bulk crystals, placed in the middle of such stacks' channels, HSE06 gave a value for 43, and was 0.13 eV off on average (7% of the gap). That missed our marks, but beat predicting no change between like cases. Against 24 measured levels of transition metals placed likewise, HSE06 was 0.18 eV off on average (13% of the gap). That passed our check. Against 9 measured levels in insulators, which are less surely assigned, HSE06 gave a value for 7, and was 0.54 eV off on average (8% of the insulator's calculated gap), mostly too low. That missed our marks, but beat predicting no change between like cases. Against 36 measured valence offsets at insulators, HSE06 was 0.73 eV off on average (36% of their size), mostly too low. That missed our marks, but beat predicting no change between like cases. HSE06's isotropic hyperfine couplings were a median of 22% from 9 measured ones. That missed our marks, but beat predicting no change between like cases. A 4×4 k-mesh moved r²SCAN's formation energies of seven defects by up to 0.03 eV (about 1%) in a stack on Si that is 12 Å wide, and a Si vacancy's by 0.18 eV (about 5%) in one of 11 Å. The search for forms had one round unless the method says two, and it can miss a lower one, above all in a glass. After one round, a harder search put some charge over 0.1 eV lower in r²SCAN in 18 of 70 random defects, by 0.55 eV on average (19% of those formation energies) and up to 1.3. After two, a third round did so in 8 of 50 others, by 0.47 eV on average (23% of those formation energies) and up to 1.0. A state with fewer than two unpaired electrons had our DFT code's light search for lower electronic states, and its standard one lowered none of 180 such states. In 139 defects, VASP's r²SCAN levels on the same structures differed by 0.02 eV on average (0.8% of the first layer's HSE06 gap).", "notes": ["Other charges were tried only in r²SCAN, which gave none that HSE06 took up. This cell can't show a shallow level.", "In HSE06 the valence band of amorphous Al₂O₃ reaches into the gap of amorphous InGa₃Zn₂O₈, to 0.23 eV, so a level or a Fermi level under that lies in that band."], "conventions": "Edges, levels and orbitals count from each functional's own valence edge of amorphous InGa₃Zn₂O₈, where that layer comes nearest to the defect. A formation energy has the Fermi level there, and exchanges atoms with hcp Zn. A solid element has its r²SCAN structure, a dense k-mesh, and no spin unless it's Cr, Mn, Fe, Co or Ni. A hybrid's energy for a metal is a doubtful zero, as the program often warned there of an unstable state, and its search lowered Co and Ni by 0.1 to 0.3 eV an atom. Atoms keep their numbers in the clean stack. The near atoms' places count from the defect's centre, with z across the layers. Each is at its periodic image nearest that, so a bond may cross the cell's edge. An IAO charge is an atom's charge in our DFT code's intrinsic atomic orbitals.", "band_edges_eV": {"HSE06": {"amorphous InGa₃Zn₂O₈": {"valence": 0.0, "conduction": 2.86}, "amorphous Al₂O₃": {"valence": 0.23, "conduction": 5.66}}, "HISS": {"amorphous InGa₃Zn₂O₈": {"valence": 0.0, "conduction": 3.81}, "amorphous Al₂O₃": {"valence": 0.17, "conduction": 6.68}}, "TASK": {"amorphous InGa₃Zn₂O₈": {"valence": 0.0, "conduction": 2.71}, "amorphous Al₂O₃": {"valence": 0.12, "conduction": 6.24}}, "r²SCAN": {"amorphous InGa₃Zn₂O₈": {"valence": 0.0, "conduction": 1.71}, "amorphous Al₂O₃": {"valence": 0.16, "conduction": 4.53}}}, "lowest held charges as the Fermi level rises through the gap of amorphous InGa₃Zn₂O₈": {"HSE06": ["+2"], "HISS": ["+2"], "TASK": ["+2"], "r²SCAN": ["+2"]}, "charge_states": [{"charge": "+2", "formation_energy_eV": {"HSE06": -5.21, "HISS": -6.35, "r²SCAN": -3.62}, "in_HSE06": {"net_spin_moment_mu_B": 0, "atoms": [{"atom": "Zn271", "bonds_angstrom": {"O248": 1.85, "O237": 1.878, "O90": 2.014}, "bond_angles_degrees": [96.5, 115.8, 138.0], "iao_charge": 1.49}, {"atom": "Ga32", "bonds_angstrom": {"O257": 1.874, "O209": 1.876, "O256": 1.879, "O80": 1.902}, "bond_angles_degrees": [80.0, 98.6, 99.2, 115.7, 117.2, 140.8], "iao_charge": 1.14, "iao_charge_in_the_clean_stack": 1.13}, {"atom": "O135", "bonds_angstrom": {"Al181": 1.761, "Ga5": 1.958, "Ga34": 2.229}, "bond_angles_degrees": [90.6, 128.4, 134.0], "iao_charge": -0.84, "iao_charge_in_the_clean_stack": -0.84}, {"atom": "Zn54", "bonds_angstrom": {"O265": 1.936, "O127": 1.987, "O247": 2.001, "O237": 2.098}, "bond_angles_degrees": [89.2, 96.0, 102.9, 105.7, 110.0, 141.9], "iao_charge": 1.52, "iao_charge_in_the_clean_stack": 1.53}, {"atom": "O248", "bonds_angstrom": {"Ga1": 1.817, "Zn271": 1.85, "Zn41": 2.0}, "bond_angles_degrees": [103.1, 108.4, 113.7], "iao_charge": -1.08, "iao_charge_in_the_clean_stack": -1.1}], "new_bonds_angstrom": {"Ga3–O103": 2.18, "In33–O75": 2.49, "Ga34–O135": 2.23, "Zn54–O247": 2.0, "Zn56–O241": 2.13, "O90–Zn271": 2.01, "O237–Zn271": 1.88, "O248–Zn271": 1.85}, "broken_bonds_angstrom": {"Ga32–O135": 2.54, "Zn54–O248": 3.21}, "largest_move_of_a_host_atom_angstrom": {"within 5 Å": 1.18, "beyond": 0.28}, "included_correction_for_periodic_images_eV": 0.21, "near_atoms_angstrom": {"Zn271": [0.0, 0.0, 0.0], "O248": [1.49, 0.97, -0.52], "O237": [-1.71, -0.41, -0.67], "O90": [-0.55, 0.22, 1.92], "Zn54": [-0.88, 0.12, -2.52], "O127": [0.48, -1.32, -2.29], "O72": [-0.84, 2.56, 0.23], "Zn56": [-2.39, -0.9, 1.19], "Ga1": [0.93, 2.69, -0.36], "Ga2": [-1.44, 1.85, 1.81], "O78": [1.62, -2.05, 1.71], "Zn41": [3.08, 0.7, 0.66], "In40": [0.89, -0.64, 3.18], "O206": [-1.38, -2.76, 1.43], "Ga30": [0.35, -3.27, 1.13], "O265": [-1.06, 2.04, -2.65], "O103": [2.35, 0.88, 2.65], "O247": [-2.28, -0.78, -3.64], "O256": [3.85, 1.83, -5.4], "O80": [1.41, 1.72, -6.92], "Ga34": [-5.42, 1.28, -4.99], "Ga32": [3.25, 1.31, -7.1], "O257": [3.69, -0.51, -7.01], "O135": [-5.22, 1.18, -7.21], "Ga5": [-5.44, -0.76, -7.17], "O209": [2.9, 2.02, -8.8], "Al181": [-4.36, 2.16, -8.4]}}, "change of HSE06's formation energy in a cell of twice the area, eV": 0.07, "higher_forms_without_the_electronic_search": {"r²SCAN": [{"eV_higher": 0.58, "net_spin_moment_mu_B": 0, "new_bonds_angstrom": {"Zn56–O241": 2.17, "Zn57–O232": 1.93, "Zn57–Zn271": 2.7, "O127–Zn271": 1.95, "O206–Zn271": 2.02, "O237–Zn271": 1.96, "O242–Zn271": 1.96}, "broken_bonds_angstrom": {"In31–O206": 2.93, "Zn57–O127": 2.52, "Zn57–O242": 3.04}}]}}], "charges_tried_and_not_held": {"r²SCAN": {"0": "the charge or a change of bonds went elsewhere in the stack"}}, "agreement_of_the_functionals": {"formation_energies_of_one_sign": "1 of 1"}, "run_times": ["r²SCAN relaxation in our DFT code, 8 runs (270 to 271 atoms): 85 to 246 s each on 16 vCPUs (AMD EPYC, Intel Xeon).", "search of the defect's forms with the learned potential PET-MAD, 2 runs (271 atoms): 351 to 360 s each on 16 vCPUs (Intel Xeon).", "r²SCAN single point with a search for lower states in our DFT code, 2 runs (270 to 271 atoms): 137 to 295 s each on 16 vCPUs (AMD EPYC).", "r²SCAN rough single points on the proposed forms in our DFT code, 4 runs (271 atoms): 121 to 370 s each on 16 vCPUs (AMD EPYC, Intel Xeon).", "relaxations with a learned potential, and not DFT, 2 runs (271 atoms): 8 to 18 s each on one shared H100.", "HSE06 relaxation in our DFT code, 2 runs (270 to 540 atoms): 25 to 29 s each on one H200.", "HSE06 single point with a search for lower states in our DFT code, 2 runs (270 to 271 atoms): 588 to 602 s each on 32 vCPUs (AMD EPYC).", "HSE06 relaxation in our DFT code (271 atoms): 614 s on 16 vCPUs (AMD EPYC 9755).", "HISS single point with a search for lower states in our DFT code (271 atoms): 52 s on one H100.", "HISS single point with a search for lower states in our DFT code (270 atoms): 559 s on 32 vCPUs (AMD EPYC).", "TASK single point with a search for lower states in our DFT code (271 atoms): 13 s on one H100.", "TASK single point with a search for lower states in our DFT code (270 atoms): 145 s on 16 vCPUs (AMD EPYC).", "r²SCAN relaxation in our DFT code (270 atoms): 17 s on one H100.", "HSE06 relaxation in our DFT code (541 atoms): 64 s on one H100."]}